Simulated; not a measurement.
{"molecule": "MoO2EtCl", "what": "How chloro(ethyl)dioxomolybdenum ionises, takes up an electron and breaks into ions, in the gas", "formula": "C2H5ClMoO2", "ligands": {"Et": "ethyl"}, "about": "Each species is calculated as one molecule in vacuum, in its lowest form found. Molecules are chosen to fill series, and some have never been made.", "series": ["The ions of MoO2ClX, in the gas", "The ions of MoOₙEtCl, in the gas", "Ions by the loss of O from MoO2ClX, in the gas", "Ions by the loss of X from MoO2ClX, in the gas", "Ions by the loss of Et from MoOₙEtCl, in the gas", "Ions by the loss of Cl from MoO2ClX, in the gas", "Ions by the loss of Cl from MoOₙEtCl, in the gas"], "method": {"program": "PySCF 2.15.1, with density fitting. Our own code converges most of its orbitals, by direct minimisation, moves the atoms, and does some of its sums in a faster order.", "structures": "Relaxed in ωB97X-D3(BJ) and def2-TZVP (def2-SVP on C and H past 12 atoms), with core potentials beyond Kr, and with diffuse s and p functions for an anion. Differences of its forces gave the harmonic vibrations. Hirshfeld's charges and spins rest on spherical, spin-restricted Hartree–Fock atoms in their ground configurations, with fractional fillings.", "search": "A neutral's shapes, conformers and spins were searched with the learned potential OrbMol-v2, and then with DFT. Each ion was relaxed in its likely spins, first in def2-SVP, from the neutral's structure, from forms that the potential proposed and, with up to 8 atoms, from stretched and bent ones. It's the lowest form that any start reached, even if its bonds changed. Other isomers weren't searched for, and may lie lower.", "energies": "Differences of single points on those structures, with all electrons and scalar relativity (X2C), in x2c-TZVPPall with diffuse s, p and d functions (on H, x2c-TZVPall with a diffuse s). Each electronic state is the lowest found in ωB97X-D3(BJ), and the other methods start from it. Open shells are unrestricted, and so is a singlet where that was found to lower it. The main method is ωB97M-V, whose VV10 term is added after convergence, and B2GP-PLYP is a double hybrid. Each species has the spin that is lowest in ωB97M-V, unless all three other functionals put another lower. PBE0, and r²SCAN more so, tend to spread a hole or an extra electron too widely, which makes such ions too stable. An anion counts only if it holds its electron, in ωB97M-V and at its own structure, since the energy of one that doesn't depends on the basis.", "CCSD(T)": "On BHandHLYP's determinant of the same state, in x2c-QZVPPall with diffuse s to f functions (on H, x2c-TZVPPall with diffuse s and p). The empty orbitals are cut to the natural ones with fillings over about 10⁻⁴, and MP2 adds the rest. The valence is correlated, with the outer core of groups 1 to 12 and the filled d shell of groups 13 and 14. It isn't extrapolated to a complete basis.", "shared_terms": "Every method's value includes the same spin–orbit shift, from two-component X2C with Boettger's screening, in a split-valence basis, with 30% exact and 70% non-collinear Slater exchange, whose spin part is scaled where a transition metal's spin would otherwise change. In tests that scaling itself lowered a state by up to 0.14 eV (2% of an ionisation energy), and which states had it isn't recorded. The shift can also miss much of a degenerate level's lowering, which matters most in small radicals of heavy metals. Adiabatic values and thresholds are for 0 K, with the same unscaled zero-point energies. Vertical ones have none. An affinity is positive where the anion lies below the neutral.", "neutrals_whose_search_was_refined_in_PBE0-D3(BJ)_in_dft": ["MoO2Cl", "C2H5", "MoO2Et"]}, "checks_against_measurements": ["On 24 measured vertical ionisation energies of transition metals' compounds (d⁰ and d¹⁰ halides and oxides, metallocenes and two carbonyls), ωB97M-V is off by a mean of 0.22 eV (2.3%), which passes the limit of 5% that was set beforehand, as do its trends. It had no case like this one, so this counts as unchecked.", "On 23 measured adiabatic ionisation energies of transition metals' compounds (small oxides, carbonyls, Cp compounds and three monofluorides), ωB97M-V is off by a mean of 0.22 eV (2.9%), which passes the limit of 5% that was set beforehand, as do its trends. It had no case like this one, so this counts as unchecked.", "On 36 measured adiabatic electron affinities of transition metals' compounds (mostly oxides and carbonyls, with only two halides), ωB97M-V is off by a mean of 0.20 eV (9.8%), which passes the limit of 12% that was set beforehand, as do its trends. It had no case like this one, so this counts as unchecked.", "On 14 measured vertical detachment energies (two thirds of them of metal halides' closed-shell anions), ωB97M-V is off by a mean of 0.13 eV (2.7%), but that is too few to judge. It gave no value for 1 more. Its mean signed error is -2.0%, and its largest is 0.22 eV. Its differences between related molecules are 17% off, and 5 of the 5 that are clearly not zero have the right sign. The other methods' mean errors are PBE0-D3(BJ) 11.1% on 14, r²SCAN-D4 15.0% on 14, B2GP-PLYP-D3(BJ) 5.4% on 14, CCSD(T) 1.2% on 14.", "On 16 measured thresholds of dissociative ionisation (of halomethanes, three hydrides and three carbonyls), ωB97M-V is off by a mean of 0.25 eV (2.1%), which passes the limit of 3% that was set beforehand, as do its trends. It had no case like this one, so this counts as unchecked.", "Vertical affinities and the other thresholds have no check of their own."], "check_of_the_search": "120 of these molecules, of up to 25 atoms, were drawn at random and calculated again from other starts, with twice the search. Of 63 main-group ones, 59 kept their ionisation energies and adiabatic affinity within 0.05 eV (about 0.5% of an ionisation energy), and in 1 a value changed by over 0.2 eV or only one search found the ion. Of 57 with a transition metal, 54 kept their ionisation energies and adiabatic affinity within 0.05 eV (about 0.5% of an ionisation energy), and in none a value changed by over 0.2 eV or only one search found the ion.", "check_in_a_second_code": "Psi4 1.11 repeated ωB97M-V's single points for 56 small molecules drawn at random, from its own first guess and with no search for the electronic state. Of 99 adiabatic ionisation energies and affinities, 88 agree within 0.02 eV (about 0.2% of an ionisation energy, or 1% of an affinity), and 9 differ by over 0.1 eV. In 8 of those Psi4's total energies are the higher, as they would be if it stopped in a higher state. The median difference is 0.3 meV. ", "doubts": ["Some of these results are doubtful; see the notes after them."], "ionisation": {"vertical_ionisation_energy": {"eV": {"ωB97M-V": 10.69, "PBE0-D3(BJ)": 10.51, "r²SCAN-D4": 10.28, "B2GP-PLYP-D3(BJ)": 10.48, "CCSD(T)": 10.62}, "agreement": "They agree on its sign, and span 0.41 eV (4% of ωB97M-V's).", "of_which_eV": {"spin–orbit": 0.0}}, "adiabatic_ionisation_energy": {"eV": {"ωB97M-V": 9.93, "PBE0-D3(BJ)": 9.8, "r²SCAN-D4": 9.65, "B2GP-PLYP-D3(BJ)": 9.76, "CCSD(T)": 9.94}, "agreement": "They agree on its sign, and span 0.29 eV (3% of ωB97M-V's).", "of_which_eV": {"zero-point": -0.08, "spin–orbit": 0.0}}, "the_ion's_relaxation_from_the_neutral's_structure_in_ωB97M-V_eV": -0.69, "the_orbital_that_is_emptied_in_ωB97M-V": {"percent_on": {"C 2p": 53, "O 2p": 16, "Mo 4d": 12, "H 1s": 12}, "rms_radius_Å": 1.8, "without_that_electron_it_is_a": "doublet"}}, "attachment": {"vertical_electron_affinity": {"eV": {"ωB97M-V": 1.6, "PBE0-D3(BJ)": 1.47, "r²SCAN-D4": 1.24, "B2GP-PLYP-D3(BJ)": 1.17, "CCSD(T)": 1.35}, "agreement": "They agree on its sign, and span 0.43 eV (27% of ωB97M-V's).", "of_which_eV": {"spin–orbit": 0.0}}, "adiabatic_electron_affinity": {"eV": {"ωB97M-V": 2.27, "PBE0-D3(BJ)": 2.1, "r²SCAN-D4": 1.96, "B2GP-PLYP-D3(BJ)": 1.91, "CCSD(T)": 2.09}, "agreement": "They agree on its sign, and span 0.36 eV (16% of ωB97M-V's).", "of_which_eV": {"zero-point": 0.04, "spin–orbit": 0.0}}, "anion's_vertical_detachment_energy": {"eV": {"ωB97M-V": 2.74, "PBE0-D3(BJ)": 2.58, "r²SCAN-D4": 2.33, "B2GP-PLYP-D3(BJ)": 2.24, "CCSD(T)": 2.44}, "agreement": "They agree on its sign, and span 0.50 eV (18% of ωB97M-V's).", "of_which_eV": {"spin–orbit": 0.0}}, "the_ion's_relaxation_from_the_neutral's_structure_in_ωB97M-V_eV": -0.63, "the_extra_electron's_orbital_in_the_relaxed_anion_in_ωB97M-V": {"percent_on": {"Mo 4d": 66, "O 2p": 16, "Cl 3p": 8, "beyond the free atoms' filled and partly filled shells": 4}, "rms_radius_Å": 1.6, "without_that_electron_it_is_a": "singlet"}}, "breaking": {"a_threshold_is": "The least energy that an electron has to bring, for two parts at rest in their lowest forms. An ion can appear later than that, since no barrier or rate of breaking is calculated, and attachment happens only at the molecule's resonances, which aren't calculated either. A negative threshold means that the step gives out energy. To break a bond into neutrals or an ion pair, an electron usually has to excite the molecule first, which can take several eV more than the energy given. Only the breaks that are listed were calculated, and another, such as one within a ligand or the loss of H2 or HX, may need less.", "breaks": [{"parts": [{"species": "Mo(O)EtCl", "name": "chloro(ethyl)oxomolybdenum", "spins": {"Mo(O)EtCl": "singlet", "Mo(O)EtCl⁺": "doublet", "Mo(O)EtCl⁻": "doublet"}, "in_ωB97M-V_eV": {"adiabatic ionisation energy": 7.6, "adiabatic electron affinity, to Mo(O)EtCl⁻ (rearranged)": 2.44}, "notes": ["Mo(O)EtCl has 1 further Mo–C contact at a bonding distance (2.31 Å) and 1 further Mo–H contact at a bonding distance (1.81 Å).", "Mo(O)EtCl⁻ has 1 stretched or broken C–H bond (2.64 Å)."]}, {"species": "O", "name": "oxygen atom", "spins": {"O": "triplet", "O⁺": "quartet", "O⁻": "doublet"}, "in_ωB97M-V_eV": {"adiabatic ionisation energy": 13.79, "adiabatic electron affinity": 1.47}}], "thresholds": [{"bond dissociation energy at 0 K": "MoO2EtCl → Mo(O)EtCl + O", "eV": {"ωB97M-V": 6.17, "PBE0-D3(BJ)": 6.35, "r²SCAN-D4": 6.83, "B2GP-PLYP-D3(BJ)": 6.72, "CCSD(T)": 6.51}, "agreement": "They agree on its sign, and span 0.66 eV (11% of ωB97M-V's).", "of_which_eV": {"zero-point": -0.15, "spin–orbit": 0.0}}, {"dissociative ionisation": "e⁻ + MoO2EtCl → Mo(O)EtCl⁺ + O + 2 e⁻", "eV": {"ωB97M-V": 13.78, "PBE0-D3(BJ)": 13.74, "r²SCAN-D4": 14.08, "B2GP-PLYP-D3(BJ)": 14.12, "CCSD(T)": 14.06}, "agreement": "They agree on its sign, and span 0.38 eV (3% of ωB97M-V's).", "of_which_eV": {"zero-point": -0.11, "spin–orbit": 0.0}, "dissociation_energy_of_MoO2EtCl⁺_into_these_in_ωB97M-V_eV": 3.85}, {"dissociative ionisation": "e⁻ + MoO2EtCl → Mo(O)EtCl + O⁺ + 2 e⁻", "eV": {"ωB97M-V": 19.96, "PBE0-D3(BJ)": 20.17, "r²SCAN-D4": 20.52, "B2GP-PLYP-D3(BJ)": 20.37, "CCSD(T)": 20.01}, "agreement": "They agree on its sign, and span 0.56 eV (3% of ωB97M-V's).", "of_which_eV": {"zero-point": -0.15, "spin–orbit": 0.0}, "dissociation_energy_of_MoO2EtCl⁺_into_these_in_ωB97M-V_eV": 10.04}, {"dissociative attachment": "e⁻ + MoO2EtCl → Mo(O)EtCl⁻ (rearranged) + O", "eV": {"ωB97M-V": 3.74, "PBE0-D3(BJ)": 3.91, "r²SCAN-D4": 4.31, "B2GP-PLYP-D3(BJ)": 4.34, "CCSD(T)": 4.1}, "agreement": "They agree on its sign, and span 0.60 eV (16% of ωB97M-V's).", "of_which_eV": {"zero-point": -0.25, "spin–orbit": 0.0}, "dissociation_energy_of_MoO2EtCl⁻_into_these_in_ωB97M-V_eV": 6.0}, {"dissociative attachment": "e⁻ + MoO2EtCl → Mo(O)EtCl + O⁻", "eV": {"ωB97M-V": 4.7, "PBE0-D3(BJ)": 4.98, "r²SCAN-D4": 5.34, "B2GP-PLYP-D3(BJ)": 5.34, "CCSD(T)": 5.12}, "agreement": "They agree on its sign, and span 0.64 eV (14% of ωB97M-V's).", "of_which_eV": {"zero-point": -0.15, "spin–orbit": 0.0}, "dissociation_energy_of_MoO2EtCl⁻_into_these_in_ωB97M-V_eV": 6.97}, {"ion pair": "e⁻ + MoO2EtCl → Mo(O)EtCl⁺ + O⁻ + e⁻", "eV": {"ωB97M-V": 12.31, "PBE0-D3(BJ)": 12.37, "r²SCAN-D4": 12.59, "B2GP-PLYP-D3(BJ)": 12.74, "CCSD(T)": 12.67}, "agreement": "They agree on its sign, and span 0.43 eV (3% of ωB97M-V's).", "of_which_eV": {"zero-point": -0.11, "spin–orbit": 0.0}}]}, {"parts": [{"species": "MoO2Cl", "name": "chlorodioxomolybdenum", "spins": {"MoO2Cl": "doublet", "MoO2Cl⁺": "singlet", "MoO2Cl⁻": "triplet"}, "in_ωB97M-V_eV": {"adiabatic ionisation energy": 9.43, "adiabatic electron affinity": 2.57}}, {"species": "C2H5", "name": "ethyl radical", "spins": {"C2H5": "doublet", "C2H5⁺": "singlet", "C2H5⁻": "singlet"}, "in_ωB97M-V_eV": {"adiabatic ionisation energy": 7.99, "adiabatic electron affinity": -0.24}}], "thresholds": [{"bond dissociation energy at 0 K": "MoO2EtCl → MoO2Cl + C2H5", "eV": {"ωB97M-V": 2.79, "PBE0-D3(BJ)": 2.81, "r²SCAN-D4": 2.77, "B2GP-PLYP-D3(BJ)": 2.96, "CCSD(T)": 2.88}, "agreement": "They agree on its sign, and span 0.19 eV (7% of ωB97M-V's).", "of_which_eV": {"zero-point": -0.17, "spin–orbit": 0.0}}, {"dissociative ionisation": "e⁻ + MoO2EtCl → MoO2Cl⁺ + C2H5 + 2 e⁻", "eV": {"ωB97M-V": 12.22, "PBE0-D3(BJ)": 12.16, "r²SCAN-D4": 12.0, "B2GP-PLYP-D3(BJ)": 12.03, "CCSD(T)": 12.17}, "agreement": "They agree on its sign, and span 0.22 eV (2% of ωB97M-V's).", "of_which_eV": {"zero-point": -0.14, "spin–orbit": 0.0}, "dissociation_energy_of_MoO2EtCl⁺_into_these_in_ωB97M-V_eV": 2.3}, {"dissociative ionisation": "e⁻ + MoO2EtCl → MoO2Cl + C2H5⁺ + 2 e⁻", "eV": {"ωB97M-V": 10.78, "PBE0-D3(BJ)": 10.98, "r²SCAN-D4": 11.06, "B2GP-PLYP-D3(BJ)": 11.05, "CCSD(T)": 10.97}, "agreement": "They agree on its sign, and span 0.28 eV (3% of ωB97M-V's).", "of_which_eV": {"zero-point": -0.13, "spin–orbit": 0.0}, "dissociation_energy_of_MoO2EtCl⁺_into_these_in_ωB97M-V_eV": 0.86}, {"dissociative attachment": "e⁻ + MoO2EtCl → MoO2Cl⁻ + C2H5", "eV": {"ωB97M-V": 0.22, "PBE0-D3(BJ)": 0.34, "r²SCAN-D4": 0.44, "B2GP-PLYP-D3(BJ)": 0.68, "CCSD(T)": 0.48}, "agreement": "They agree on its sign, and span 0.46 eV (209% of ωB97M-V's).", "of_which_eV": {"zero-point": -0.19, "spin–orbit": 0.0}, "dissociation_energy_of_MoO2EtCl⁻_into_these_in_ωB97M-V_eV": 2.49}, {"dissociative attachment": "e⁻ + MoO2EtCl → MoO2Cl + C2H5⁻", "eV": {"ωB97M-V": 3.03, "PBE0-D3(BJ)": 3.2, "r²SCAN-D4": 3.21, "B2GP-PLYP-D3(BJ)": 3.3, "CCSD(T)": 3.11}, "agreement": "They agree on its sign, and span 0.27 eV (9% of ωB97M-V's).", "of_which_eV": {"zero-point": -0.21, "spin–orbit": 0.0}, "dissociation_energy_of_MoO2EtCl⁻_into_these_in_ωB97M-V_eV": 5.3}, {"ion pair": "e⁻ + MoO2EtCl → MoO2Cl⁻ + C2H5⁺ + e⁻", "eV": {"ωB97M-V": 8.21, "PBE0-D3(BJ)": 8.5, "r²SCAN-D4": 8.73, "B2GP-PLYP-D3(BJ)": 8.77, "CCSD(T)": 8.57}, "agreement": "They agree on its sign, and span 0.56 eV (7% of ωB97M-V's).", "of_which_eV": {"zero-point": -0.16, "spin–orbit": 0.0}}]}, {"parts": [{"species": "MoO2Et", "name": "ethyldioxomolybdenum", "spins": {"MoO2Et": "doublet", "MoO2Et⁺": "singlet", "MoO2Et⁻": "singlet"}, "in_ωB97M-V_eV": {"adiabatic ionisation energy": 8.26, "adiabatic electron affinity, to MoO2Et⁻ (rearranged)": 2.73}, "notes": ["MoO2Et has 1 further Mo–H contact at a bonding distance (2.01 Å).", "MoO2Et⁻ has 1 stretched or broken C–H bond (2.46 Å)."]}, {"species": "Cl", "name": "chlorine atom", "spins": {"Cl": "doublet", "Cl⁺": "triplet", "Cl⁻": "singlet"}, "in_ωB97M-V_eV": {"adiabatic ionisation energy": 12.99, "adiabatic electron affinity": 3.59}}], "thresholds": [{"bond dissociation energy at 0 K": "MoO2EtCl → MoO2Et + Cl", "eV": {"ωB97M-V": 4.22, "PBE0-D3(BJ)": 4.27, "r²SCAN-D4": 4.41, "B2GP-PLYP-D3(BJ)": 4.46, "CCSD(T)": 4.32}, "agreement": "They agree on its sign, and span 0.24 eV (6% of ωB97M-V's).", "of_which_eV": {"zero-point": -0.07, "spin–orbit": -0.04}}, {"dissociative ionisation": "e⁻ + MoO2EtCl → MoO2Et⁺ + Cl + 2 e⁻", "eV": {"ωB97M-V": 12.49, "PBE0-D3(BJ)": 12.51, "r²SCAN-D4": 12.58, "B2GP-PLYP-D3(BJ)": 12.45, "CCSD(T)": 12.47}, "agreement": "They agree on its sign, and span 0.13 eV (1% of ωB97M-V's).", "of_which_eV": {"zero-point": -0.07, "spin–orbit": -0.04}, "dissociation_energy_of_MoO2EtCl⁺_into_these_in_ωB97M-V_eV": 2.56}, {"dissociative ionisation": "e⁻ + MoO2EtCl → MoO2Et + Cl⁺ + 2 e⁻", "eV": {"ωB97M-V": 17.21, "PBE0-D3(BJ)": 17.24, "r²SCAN-D4": 17.43, "B2GP-PLYP-D3(BJ)": 17.35, "CCSD(T)": 17.22}, "agreement": "They agree on its sign, and span 0.22 eV (1% of ωB97M-V's).", "of_which_eV": {"zero-point": -0.07, "spin–orbit": -0.01}, "dissociation_energy_of_MoO2EtCl⁺_into_these_in_ωB97M-V_eV": 7.28}, {"dissociative attachment": "e⁻ + MoO2EtCl → MoO2Et⁻ (rearranged) + Cl", "eV": {"ωB97M-V": 1.49, "PBE0-D3(BJ)": 1.68, "r²SCAN-D4": 1.81, "B2GP-PLYP-D3(BJ)": 1.76, "CCSD(T)": 1.56}, "agreement": "They agree on its sign, and span 0.32 eV (21% of ωB97M-V's).", "of_which_eV": {"zero-point": -0.17, "spin–orbit": -0.04}, "dissociation_energy_of_MoO2EtCl⁻_into_these_in_ωB97M-V_eV": 3.76}, {"dissociative attachment": "e⁻ + MoO2EtCl → MoO2Et + Cl⁻", "eV": {"ωB97M-V": 0.64, "PBE0-D3(BJ)": 0.75, "r²SCAN-D4": 0.84, "B2GP-PLYP-D3(BJ)": 0.95, "CCSD(T)": 0.8}, "agreement": "They agree on its sign, and span 0.31 eV (48% of ωB97M-V's).", "of_which_eV": {"zero-point": -0.07, "spin–orbit": 0.0}, "dissociation_energy_of_MoO2EtCl⁻_into_these_in_ωB97M-V_eV": 2.91}, {"ion pair": "e⁻ + MoO2EtCl → MoO2Et⁺ + Cl⁻ + e⁻", "eV": {"ωB97M-V": 8.9, "PBE0-D3(BJ)": 8.99, "r²SCAN-D4": 9.01, "B2GP-PLYP-D3(BJ)": 8.94, "CCSD(T)": 8.95}, "agreement": "They agree on its sign, and span 0.11 eV (1% of ωB97M-V's).", "of_which_eV": {"zero-point": -0.07, "spin–orbit": 0.0}}]}], "notes": ["In ωB97M-V the lowest dissociative ionisation here is e⁻ + MoO2EtCl → MoO2Cl + C2H5⁺ + 2 e⁻, at 10.78 eV. It's the lowest in the other methods too.", "In ωB97M-V the lowest dissociative attachment here is e⁻ + MoO2EtCl → MoO2Cl⁻ + C2H5, at 0.22 eV. It's the lowest in the other methods too."]}, "structures": [{"species": "MoO2EtCl", "spin": "singlet", "starts_relaxed": {"by the learned potential": 24, "by DFT": 2}, "in_ωB97X-D3(BJ)": {"parts": [{"part": "Mo", "count": 1, "Hirshfeld_charge_e": 0.89}, {"part": "O", "count": 2, "distances_Å": {"Mo–O": 1.666}, "Hirshfeld_charge_e": -0.33}, {"part": "Et", "count": 1, "distances_Å": {"Mo–C": 2.088}, "Hirshfeld_charge_e": -0.06}, {"part": "Cl", "count": 1, "distances_Å": {"Mo–Cl": 2.26}, "Hirshfeld_charge_e": -0.18}], "angles_degrees": {"C–Mo–Cl": [109], "C–Mo–O": [105, 106], "Cl–Mo–O": [113, 114], "O–Mo–O": [109]}, "zero_point_energy_eV": 1.99, "atoms_Å": "Mo 0.000 0.000 0.000; O 1.627 -0.249 -0.257; O -0.345 -0.302 1.601; C -0.577 -1.358 -2.568; C -0.942 -1.510 -1.090; H 0.490 -1.529 -2.728; H -1.129 -2.077 -3.180; H -0.817 -0.360 -2.947; H -0.656 -2.485 -0.690; H -2.017 -1.379 -0.911; Cl -0.746 2.010 -0.717"}}, {"species": "MoO2EtCl⁺", "spin": "doublet", "⟨S²⟩_in_ωB97M-V": 0.75, "starts_relaxed": {"by the learned potential": 26, "by DFT": 3}, "in_ωB97X-D3(BJ)": {"parts": [{"part": "Mo", "count": 1, "Hirshfeld_charge_e": 1.01, "Hirshfeld_spin": 0.21}, {"part": "O", "count": 2, "distances_Å": {"Mo–O": 1.646}, "Hirshfeld_charge_e": -0.22, "Hirshfeld_spin": 0.05}, {"part": "Et", "count": 1, "distances_Å": {"Mo–C": 2.322}, "Hirshfeld_charge_e": 0.47, "Hirshfeld_spin": 0.72}, {"part": "Cl", "count": 1, "distances_Å": {"Mo–Cl": 2.209}, "Hirshfeld_charge_e": -0.04, "Hirshfeld_spin": 0.01}], "angles_degrees": {"C–Mo–Cl": [113], "C–Mo–O": [105, 106], "Cl–Mo–O": [112, 113], "O–Mo–O": [107]}, "zero_point_energy_eV": 1.91, "atoms_Å": "Mo 0.000 0.000 0.000; O 1.610 -0.279 -0.199; O -0.331 -0.260 1.589; C -0.591 -1.348 -2.487; C -1.091 -1.701 -1.144; H 0.491 -1.448 -2.607; H -1.030 -2.127 -3.153; H -0.967 -0.399 -2.876; H -0.634 -2.529 -0.594; H -2.122 -1.461 -0.868; Cl -0.609 2.017 -0.664"}}, {"species": "MoO2EtCl⁻", "spin": "doublet", "⟨S²⟩_in_ωB97M-V": 0.75, "starts_relaxed": {"by the learned potential": 26, "by DFT": 3}, "in_ωB97X-D3(BJ)": {"parts": [{"part": "Mo", "count": 1, "Hirshfeld_charge_e": 0.64, "Hirshfeld_spin": 0.81}, {"part": "O", "count": 2, "distances_Å": {"Mo–O": 1.713}, "Hirshfeld_charge_e": -0.49, "Hirshfeld_spin": 0.03}, {"part": "Et", "count": 1, "distances_Å": {"Mo–C": 2.138}, "Hirshfeld_charge_e": -0.29, "Hirshfeld_spin": 0.05}, {"part": "Cl", "count": 1, "distances_Å": {"Mo–Cl": 2.382}, "Hirshfeld_charge_e": -0.38, "Hirshfeld_spin": 0.08}], "angles_degrees": {"C–Mo–Cl": [92], "C–Mo–O": [105], "Cl–Mo–O": [115], "O–Mo–O": [120]}, "zero_point_energy_eV": 1.95, "atoms_Å": "Mo 0.000 0.000 0.000; O -0.416 1.556 -0.583; O 1.617 -0.549 -0.129; C -0.760 -1.355 -2.672; C -1.138 -1.363 -1.191; H 0.293 -1.621 -2.804; H -1.359 -2.059 -3.269; H -0.896 -0.358 -3.102; H -1.003 -2.360 -0.757; H -2.195 -1.105 -1.054; Cl -1.132 -0.658 1.990"}}], "notes_on_the_results": {"doubts": ["ωB97M-V is 0.42 eV from CCSD(T) for e⁻ + MoO2EtCl → Mo(O)EtCl + O⁻ (and over 0.35 eV for 3 more thresholds), so the main value is unsure.", "CCSD(T) is unsure, since its triples move it by 0.64 eV for e⁻ + MoO2EtCl → Mo(O)EtCl + O⁺ + 2 e⁻ (and over 0.6 eV for 1 more threshold).", "The methods disagree on the spin of Mo(O)EtCl: the triplet is lower in PBE0-D3(BJ) and r²SCAN-D4, by up to 0.09 eV. The relaxed Mo(O)EtCl is taken as the singlet in every method.", "The singlet of MoO2Cl⁻ lies too close to its triplet to be sure of its spin."]}, "run_times": ["search over shapes, conformers and spins, with the learned potential OrbMol-v2, 2 runs (10 to 11 atoms): 26 to 40 s each on 4 vCPUs (AMD EPYC, Intel Xeon).", "ωB97X-D3(BJ) relaxations of a neutral species, with its vibrations, and its single points in four functionals and with spin–orbit coupling, and its ions at that structure, its Hartree–Fock orbitals and its dipole in small fields, in PySCF, 2 runs (10 to 11 atoms): 925 to 1,572 s each on 8 vCPUs (AMD EPYC).", "CCSD(T) in a quadruple-zeta basis, in PySCF, 24 runs (4 to 11 atoms): 62 to 5,099 s each on 16 vCPUs (AMD EPYC, Intel Xeon).", "search over the ions' shapes, conformers and spins, with the learned potential OrbMol-v2, 5 runs (4 to 11 atoms): 28 to 52 s each on 4 vCPUs (AMD EPYC).", "ωB97X-D3(BJ) relaxations of a cation, with its vibrations, and its single points in four functionals and with spin–orbit coupling, in PySCF, 2 runs (10 to 11 atoms): 507 to 1,088 s each on 8 vCPUs (AMD EPYC).", "ωB97X-D3(BJ) relaxations of an anion, with its vibrations, and its single points in four functionals and with spin–orbit coupling, in PySCF, 2 runs (10 to 11 atoms): 842 to 1,029 s each on 8 vCPUs (AMD EPYC).", "ωB97X-D3(BJ) relaxations of a neutral species, with its vibrations, and its single points in four functionals and with spin–orbit coupling, and its ions at that structure, its Hartree–Fock orbitals and its dipole in small fields, in PySCF, 5 runs (1 to 10 atoms): 20 to 1,105 s each on 4 vCPUs (AMD EPYC, Intel Xeon).", "CCSD(T) in a quadruple-zeta basis, in PySCF, 9 runs (1 to 7 atoms): 5 to 39 s each on 4 vCPUs (AMD EPYC).", "ωB97X-D3(BJ) relaxations of a cation, with its vibrations, and its single points in four functionals and with spin–orbit coupling, in PySCF, 5 runs (1 to 10 atoms): 7 to 611 s each on 4 vCPUs (AMD EPYC).", "ωB97X-D3(BJ) relaxations of an anion, with its vibrations, and its single points in four functionals and with spin–orbit coupling, in PySCF, 5 runs (1 to 10 atoms): 10 to 954 s each on 4 vCPUs (AMD EPYC, Intel Xeon)."]}